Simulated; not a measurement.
{"formula": "MnS", "space_group": "P6_3mc", "property": "Bader charges", "method": {"name": "r²SCAN, with Bader's analysis of the density", "program": "our DFT code", "known_error": "In our tests on over 100 crystals, our DFT code's and VASP's mean charges of an element differed by 0.01 e in the median, and by about 0.3 e at most, in perchlorates, where our DFT code's match a calculation with all the electrons."}, "notes": ["A Bader charge is not an oxidation state: in a salt it's usually smaller, and in an alloy it also counts how the atoms share the space.", "Our own script averages the atoms' charges, and gives any maximum of the density on a bond between two like atoms of a non-metal or metalloid to those atoms.", "The remaining notes are on the crystal's structure and ground state.", "r²SCAN can choose the wrong magnetic order, or give one to a crystal that really has none."], "caution": "The crystal's structure or ground state is in some doubt; see the notes after the results.", "values": {"mean_charges_e": {"Mn": 1.23, "S": -1.23}, "mean_basin_volumes_Å3": {"Mn": 13.8, "S": 28.9}}, "structure": {"cell": {"a": 3.92, "c": 6.426}, "sites": [["Mn", "2b", "1/3", "2/3", 0], ["S", "2b", "1/3", "2/3", 0.3744]], "relaxed_in": "r²SCAN", "starting_structure": "a calculated one from the Materials Project"}, "ground_state": {"method": "r²SCAN", "program": "our DFT code", "energy_above_hull_meV_per_atom": 0, "magnetic_order": "antiferromagnetic"}, "notes_on_the_results": {"notes": ["The remaining notes are on the crystal's structure and ground state.", "In its magnetic order, a distortion strains the crystal by up to 0.3%, which is averaged out in the structure that is given.", "Without a U, the gap in r²SCAN of a compound with moments on an open d shell can be several times too narrow."]}, "run_times": {"this_property": ["Our DFT code, r²SCAN single point with Bader charges (16 atoms, 216 k-points, spin-polarised): 39 s on 16 vCPUs (AMD EPYC)."]}}